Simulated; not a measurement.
{"formula": "MgMnGaO4", "space_group": "P4_122", "property": "altermagnetism and spin splitting", "method": {"name": "r²SCAN+U (U = 1.7 eV on Mn)", "program": "dft", "known_error": "Its classing of a given order agreed with a second analysis for all 137 antiferromagnets in our tests, so it is as sure as the calculated order and structure."}, "notes": ["These values belong to the calculated collinear order, which may well not be the real one, and another order would have others.", "In the calculated order, spins are opposed in half of the Mn–Mn pairs at 3.02 Å. The real crystal's pattern can be another.", "The remaining notes are on the crystal's structure and ground state.", "In our tests on oxides, the gap in r²SCAN with a U missed measured ones by 0.5 eV on average, and was about as often too wide as too narrow.", "r²SCAN+U can choose the wrong magnetic order, or give one to a crystal that really has none."], "caution": "The crystal's structure or ground state is in some doubt; see the notes after the results.", "values": {"is_altermagnet": false, "largest_spin_moment_within_a_sphere_μB": 3.37, "best_other_order_less_best_altermagnet_meV_per_magnetic_atom": -2.3}, "structure": {"cell": {"a": 5.77, "c": 8.703}, "sites": [["Mg", "4a", 0, 0.2451, 0], ["Mn", "4b", 0.5, 0.2436, 0], ["Ga", "4c", 0.2568, 0.2568, 0.375], ["O", "8d", 0.0077, 0.2583, 0.752], ["O", "8d", 0.2587, 0.4802, 0.0008]], "relaxed_in": "r²SCAN+U (U = 1.7 eV on Mn)", "starting_structure": "a calculated one from the Open Quantum Materials Database"}, "ground_state": {"method": "r²SCAN+U", "program": "dft", "energy_above_hull_meV_per_atom": 10, "magnetic_order": "antiferromagnetic"}, "notes_on_the_results": {"notes": ["It isn't an altermagnet, since a translation takes one spin's atoms to the other's, which makes the two spins' bands the same at every k-point. Of the orders that were searched, the best altermagnet lies 2.3 meV per Mn higher. That compares the best order of each sort on the structure and k-points of the search's rougher runs, and so leaves out what each gains by relaxing.", "The remaining notes are on the crystal's structure and ground state.", "In rougher runs, whose k-points may differ, another magnetic order lies only 1.9 meV per Mn above the one that is given, and has a gap in r²SCAN+U that is about 0.5 eV narrower."]}}